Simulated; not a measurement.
{"formula": "TbPO4", "space_group": "I4_1/amd", "property": "Seebeck coefficient against doping and temperature", "of": {"carriers": "electrons"}, "method": {"name": "Boltzmann equation at a constant relaxation time, on HSE06's bands without spin–orbit coupling, as our own script fitted them to its levels and r²SCAN's", "program": "Our DFT code and BoltzTraP2 26.3.1", "known_error": "In our only tests with gaps over 1 eV in r²SCAN, on three oxides and TiCoSb, whose gaps reach 2.2 eV, it fell short of all 14 measured coefficients, typically by a third. Those tests were with spin–orbit coupling."}, "notes": ["BoltzTraP2 interpolated the bands from 188 k-points that symmetry leaves distinct, and misses further points near the edges by about 2 meV.", "Each mass is that of one parabolic band with as many electrons and the same conductivity or Seebeck coefficient.", "The values without an axis are for grains of all orientations side by side.", "While one sign of carrier conducts, the coefficient depends on how the relaxation time changes with energy, and not on its length. The second set of values has scattering in proportion to the density of states, which in doped crystals missed measurements by more, nearly always falling short, and sometimes had the wrong sign.", "Doping only moves the Fermi level in the static crystal's bands, which is crude at 10²¹ per cm³. Phonon drag and polarons are left out, and whether the crystal can be so doped or so heated isn't calculated.", "The remaining notes are on the crystal's structure and ground state.", "Tb is calculated as trivalent, with its 4f electrons held in the core, so their moment and levels are left out. Its PAW file is pslibrary's, regenerated with an added f projector that was set by agreement with VASP.", "Tb's filled 4f level can really lie above the anions' bands, and narrow the gap greatly.", "The gap in r²SCAN is usually too narrow, unless a real 4f level lies inside it."], "caution": "Some of these results are doubtful; see the notes after them.", "values": {"net_doping_per_cm3": [1e+18, 1e+19, 1e+20, 1e+21], "seebeck_coefficient_microvolt_per_K": {"300 K": [-667, -469, -275, -108], "600 K": [-759, -561, -364, -177], "900 K": [-808, -610, -412, -219]}, "seebeck_coefficient_with_scattering_by_density_of_states_microvolt_per_K": {"300 K": [-603, -405, -215, -66], "600 K": [-702, -503, -308, -130], "900 K": [-760, -562, -365, -180]}, "seebeck_coefficient_by_axis_microvolt_per_K": {"a": {"300 K": [-667, -469, -275, -107], "600 K": [-762, -563, -366, -181], "900 K": [-814, -616, -418, -226]}, "c": {"300 K": [-668, -470, -276, -111], "600 K": [-753, -555, -357, -167], "900 K": [-790, -592, -394, -197]}}, "conductivity_over_relaxation_time_1e18_per_ohm_m_s": {"300 K": [0.019, 0.19, 1.8, 17], "600 K": [0.016, 0.16, 1.6, 15], "900 K": [0.014, 0.14, 1.4, 14]}, "conductivity_over_relaxation_time_by_axis_1e18_per_ohm_m_s": {"a": {"300 K": [0.02, 0.2, 2.0, 18], "600 K": [0.018, 0.18, 1.8, 17], "900 K": [0.016, 0.16, 1.6, 15]}, "c": {"300 K": [0.015, 0.15, 1.5, 14], "600 K": [0.013, 0.13, 1.3, 12], "900 K": [0.011, 0.11, 1.1, 10]}}, "fermi_level_above_the_conduction_band_bottom_eV": {"300 K": [-0.13, -0.08, -0.01, 0.08], "600 K": [-0.33, -0.21, -0.09, 0.05], "900 K": [-0.55, -0.37, -0.19, 0.01]}, "conductivity_mass_in_electron_masses": {"300 K": [1.5, 1.5, 1.5, 1.7], "600 K": [1.7, 1.7, 1.8, 1.9], "900 K": [1.9, 2.0, 2.0, 2.1]}, "seebeck_mass_in_electron_masses": {"300 K": [3.8, 3.8, 3.9, 4.0], "600 K": [3.9, 3.9, 3.9, 3.9], "900 K": [3.8, 3.8, 3.8, 3.8]}, "highest_power_factor_over_relaxation_time_1e10_W_per_m_K2_s": {"300 K": 21, "600 K": 47, "900 K": 66}, "doping_at_that_power_factor_per_cm3": {"300 K": 6e+20, "600 K": 1e+21, "900 K": 1e+21}, "seebeck_coefficient_at_that_power_factor_microvolt_per_K": {"300 K": -142, "600 K": -177, "900 K": -219}, "gap_of_these_bands_eV": 7.88}, "structure": {"origin_choice": 2, "cell": {"a": 6.925, "c": 6.044}, "sites": [["Tb", "4a", 0, 0.75, 0.125], ["P", "4b", 0, 0.25, 0.375], ["O", "16h", 0, 0.0757, 0.2164]], "relaxed_in": "r²SCAN", "starting_structure": "a measured one from the Crystallography Open Database"}, "ground_state": {"method": "r²SCAN", "program": "our DFT code", "energy_above_hull_meV_per_atom": 0, "magnetic_order_without_4f_moments": "none"}, "notes_on_the_results": {"notes": ["The bands are r²SCAN's, corrected by a fit to HSE06's own levels at 77 k-points. Near the edges the fit misses a point that is left out of it by about 5 meV, on average.", "The bands have a gap of 7.88 eV, against a gap of 6.69 eV in r²SCAN. The 4f electrons of Tb are held in the core. That leaves out their moments, which would scatter the carriers, and their levels, which may lie in the gap and trap them.", "Within 0.3 eV of their bottom, the conduction bands have minima at a point near k = (0.35, 0.35, 0) (4 valleys) and at Γ (one valley, 0.09 eV higher). Here k is in the reciprocal axes of the conventional cell. Valleys with a barrier of under 15 meV between them count as one.", "These bands leave out spin–orbit coupling, which our DFT code can't give with the PAW files that we made to hold 4f in the core. It would change the coefficient wherever it splits or moves a band's edge. In VASP's r²SCAN, the bands have a gap of 6.67 eV with it, and a gap of 6.69 eV without.", "The highest power factor is sought among the dopings of 10¹⁷ to 10²¹ per cm³ that give the coefficient the carriers' own sign, and leave the Fermi level within 0.5 eV of the gap. At 600 and 900 K it is still rising at one of those limits.", "The remaining notes are on the crystal's structure and ground state.", "Only estimates put some other structures of this formula higher, so one may still be lower. They rest partly on a stored DFT result in VASP's r²SCAN, shifted by a fit to the scale of our DFT code's r²SCAN, and partly on a structure that a learned potential relaxed, and DFT didn't."]}, "run_times": {"this_property": ["Our DFT code, r²SCAN single point with band energies, 4 runs (12 atoms, 4×4×4 k-mesh): from 5 s (bands at 9 k-points) to 8 s (bands at 36 k-points) on 4 vCPUs (Intel Xeon), summing to 25 s.", "Our DFT code, r²SCAN single point with band energies (12 atoms, 4×4×4 k-mesh, bands at 166 k-points): 10 s on 16 vCPUs (AMD EPYC).", "Gaussian-process model of a hybrid's correction to the bands, 4 runs: 1 to 2 s each on 4 vCPUs (Intel Xeon), summing to 6 s.", "Our DFT code, HSE06 single point with band energies, 3 runs (12 atoms, 32 k-points, light settings): from 79 s (bands at 20 k-points) to 1.8 min (bands at 28 k-points) on 16 vCPUs (AMD EPYC), summing to 4.5 min.", "BoltzTraP2, band interpolation and Boltzmann transport (12 atoms, 11 bands, 188 irreducible k-points): 8 s on 4 vCPUs (Intel Xeon).", "BoltzTraP2, band interpolation and search for valleys (12 atoms, 11 bands, 188 irreducible k-points): 2 s on 4 vCPUs (Intel Xeon).", "Together these used 77 vCPU-minutes."]}}